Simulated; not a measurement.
{"formula": "KGaSb", "space_group": "Pmmn", "property": "relaxed structure and formation energy", "method": {"name": "r²SCAN+rVV10", "program": "dft"}, "notes": ["A learned potential took the relaxation's first steps, and DFT finished it. No distortion of lower symmetry was looked for, except any that an order of spins or orbitals brings, so the crystal may be unstable against one.", "The values with spin–orbit coupling rest on a further run, with no atom moved. All the others leave it out.", "The hull is built from a list of measured and predicted phases of these elements, in the same method. Most of those were relaxed by a learned potential and then loosely by DFT, which in a few left the potential's cell as it was.", "The states at the Fermi level are averaged over about 0.1 eV.", "The formation energy is relative to bcc K, α-Ga and rhombohedral Sb."], "structure": {"origin_choice": 2, "cell": {"a": 4.961, "b": 5.063, "c": 7.437}, "sites": [["K", "2a", 0.25, 0.25, 0.171], ["Ga", "2b", 0.25, 0.75, 0.5047], ["Sb", "2a", 0.25, 0.25, 0.6811]], "relaxed_in": "r²SCAN+rVV10", "before_relaxation": {"source": "a calculated one from the Alexandria database", "space_group": "Pmmn", "origin_choice": 2, "cell": {"a": 5.024, "b": 5.142, "c": 7.614}, "sites": [["K", "2a", 0.25, 0.25, 0.1697], ["Ga", "2b", 0.25, 0.75, 0.5047], ["Sb", "2a", 0.25, 0.25, 0.6809]]}}, "values": {"formation_energy_eV_per_atom": -0.405, "energy_above_hull_meV_per_atom": 50, "cohesive_energy_eV_per_atom": 2.65, "band_gap_eV": 0.0, "states_at_fermi_level_per_eV_per_atom": 0.19, "unenhanced_sommerfeld_coefficient_mJ_per_K2_per_mol_of_atoms": 0.45, "density_g_per_cm3": 4.1, "volume_Å3_per_atom": 31.13, "magnetic_order": "none", "formation_energy_with_spin_orbit_eV_per_atom": -0.404, "band_gap_with_spin_orbit_eV": 0.0, "states_at_fermi_level_with_spin_orbit_per_eV_per_atom": 0.19, "dimensions_of_bonding": 3, "is_polar": false, "nearest_neighbours_Å": {"Ga–Sb": 2.84, "K–Ga": 3.46}, "neighbours": {"K": "4 Ga (2 at 3.46 and 2 at 3.55 Å), 6 Sb (1 at 3.64, 4 at 3.71 and 1 at 3.79 Å) and 4 K at 4.36 Å", "Ga": "4 Sb (2 at 2.84 and 2 at 2.85 Å), 4 K (2 at 3.46 and 2 at 3.55 Å) and 4 Ga at 3.54 Å", "Sb": "4 Ga (2 at 2.84 and 2 at 2.85 Å) and 6 K (1 at 3.64, 4 at 3.71 and 1 at 3.79 Å)"}, "lowest_mixture_of_other_formulas": [{"formula": "K2GaSb2", "space_group": "Pnma", "share_of_atoms": 0.575, "formation_energy_eV_per_atom": -0.529, "structure_is_from": "the Materials Project"}, {"formula": "K2Ga2Sb3", "space_group": "P2_1/c", "share_of_atoms": 0.241, "formation_energy_eV_per_atom": -0.461, "structure_is_from": "the Materials Project"}, {"formula": "K3Ga13", "space_group": "Cmcm", "share_of_atoms": 0.184, "formation_energy_eV_per_atom": -0.21, "structure_is_from": "the Materials Project"}], "energy_above_that_mixture_meV_per_atom": 50}, "notes_on_the_results": {"notes": ["Another structure of this formula, one from Alexandria in space group P4/nmm, lies 1 meV per atom above the crystal, which counts as a tie, and has nearly the same volume.", "No moments survive from a start with parallel spins."], "on_the_method": {"known_error": "On compounds with a large volume per atom in our tests, it missed measured formation enthalpies by 0.06 eV per atom and volumes by 1.7% on average. Its competing phases and elements may have used any of our builds. Put on one zero, their energies agreed within 0.13 meV per atom in nine of ten, but about one magnetic run in fifty ended in another state."}}, "run_times": {"relaxation_and_ground_state": ["The learned potential PET-MAD, first guess at the structure, which DFT may not use (6 atoms): 12 s on 4 vCPUs (Intel Xeon).", "r²SCAN+rVV10 single point, 3 runs (6 atoms): from 6 s (200 k-points, light settings) to 23 s (200 k-points, spin-polarised, light settings) on 4 vCPUs (Intel Xeon), summing to 40 s.", "r²SCAN+rVV10 relaxation, 2 runs (6 atoms): 12 s (192 k-points, 8 steps) and 12 s (480 k-points, 5 steps) on 16 vCPUs (Intel Xeon).", "r²SCAN+rVV10 single point with band energies (6 atoms, 240 k-points, bands at 220 k-points): 9 s on 16 vCPUs (Intel Xeon).", "r²SCAN+rVV10 single point with density of states (6 atoms, 96 k-points, 768-point k-mesh for the density of states): 17 s on 4 vCPUs (Intel Xeon).", "r²SCAN+rVV10+SOC single point with density of states (6 atoms, 96 k-points, 768-point k-mesh for the density of states): 21 s on 16 vCPUs (Intel Xeon).", "Together these used 19 vCPU-minutes."]}}